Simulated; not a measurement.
{"material": "NiGe on AlSb(001)", "family": "semiconductors under one contact", "design": {"semiconductor": "AlSb", "face": "(001)", "contact": "NiGe"}, "name": "NiGe on AlSb(001)", "semiconductor": "AlSb", "semiconductor_face": "(001)", "contact": "NiGe", "contact_structure": "MnP type", "contact_space_group": "Pnma", "spin": "none, so any magnetic order is left out", "terminating_element": null, "segregated_element": null, "method": "Periodic cells of alternating semiconductor and contact, each with two interfaces and its own orientation of the contact, which takes the strain. The learned potential PET-MAD chose each cell's endings and arrangement. Our DFT code then relaxed all but the semiconductor's middle in r²SCAN (PAW, 480 eV). A barrier joins r²SCAN's Fermi level to the bulk's HSE06 band edges through the electrostatic potential in that middle, with spin–orbit coupling in the valence edge. It and the interface energy are means of the cell's two interfaces. The interface energy is against the bulk semiconductor and the strained contact, whose strain energy is the learned potential's, at the chemical potentials given, and against the pure element for any added atoms. A relaxation has settled once its forces are under 0.12 eV/Å and the next step promises under 0.03 eV, or once they are under 0.35 eV/Å and two steps have gained under 0.03 eV.", "check_against_measurements": {"summary": "The calculated electron barriers were compared with 84 published values, for cleanly laid metals and a few silicides on 16 semiconductors, and their difference between two semiconductors under one contact was 0.42 eV off (root mean square), or 0.38 eV without two partly finished cases. Diamond, SiC, GaN and ZnO were then set aside, as their barriers had been 0.6 to 1.2 eV off in separate checks of changing the contact, and on the other eleven it was 0.30 eV off, against 0.58 eV for predicting none, with barriers that were 0.16 eV too low on average, and nearly 0.4 eV on ZnS, ZnTe and CdTe. The difference between two contacts on one III–V crystal was worse than predicting none, and so was that between two nitrides or other such compounds on Si or Ge. On Ge, counting a later comparison, six of the seven contacts that were calculated under 0.35 eV measure 0.49 to 0.60. The ordered alloys, InAs, GaSb, AlSb, AlP, BP, BAs, BeTe, CdSe, the polar faces of CdS, compound contacts on any of these but Si and Ge, hole barriers, interface energies and the effect of changing the face are unchecked.", "properties": {"electron barrier": {"bar": "missed, with an error in a change of 0.42 eV, against a bar of 0.40 and 1.50 for predicting no change, once two partly finished cases are counted", "least_change_taken_as_resolved": "0.45 eV"}}, "failed": {"a barrier's change between two contacts on one III–V crystal": "an error in a change of 0.22 eV, against a bar of 0.40 and 0.17 for predicting no change", "a barrier's change between two nitrides or other such compounds on Si or Ge": "an error in a change of 0.36 eV, against a bar of 0.40 and 0.26 for predicting no change"}}, "notes": ["every interface is clean and at 0 K; the search lets the outer 3 to 4 Å of each crystal mix, which for a reactive metal can take up most or all of the contact, as that may be only 11 Å thick", "the search is short and can miss the lowest arrangement, and the barriers have no image lowering or band bending", "the k-mesh is shifted to leave out the zone's centre, so states at a band's very edge aren't sampled; a negative barrier means that the Fermi level lies in the band, and its size is rough", "VASP supplied the band edges' small steps from the k-mesh to the true extrema, and the spin–orbit shift"], "electron_barrier_eV": 0.98, "hole_barrier_eV": 0.59, "hse06_band_gap_eV": 1.57, "interface_energy_J_per_m2": 0.83, "values_are": "means over the cells", "cells_without_a_result": 0, "barrier_standard_error_eV": 0.1, "barrier_standard_error_is": "from the 0.14 eV by which such a contact's cells usually scatter", "chemical_potentials_against_the_elements_eV": {"Al": -0.27, "Sb": -0.27, "Ni": -0.26, "Ge": -0.26}, "cells": [{"contact_face": "(110)", "contact_strains_percent": [6.5, -2.4], "area_angstrom2": 38.2, "formula": "Al19Ge16Ni19Sb16", "electron_barrier_eV": 1.02, "hole_barrier_eV": 0.55, "interface_energy_J_per_m2": 0.75, "rough_electron_barriers_at_the_semiconductors_upper_and_lower_faces_from_the_field_in_its_middle_eV": [1.11, 0.92], "k_mesh": [4, 4, 1], "largest_force_eV_per_angstrom": 0.09, "relaxation_settled": true, "thickest_mixed_layer_angstrom": 0.0, "contact_atoms": 35, "contact_atoms_over_3.6_angstrom_from_the_semiconductors": 18, "structure_from_the_learned_potential": {"lattice_angstrom": [[4.37, 4.37, 0.0], [-4.37, 4.37, 0.0], [3.28, 0.776, 37.977]], "species": ["Ni", "Ni", "Ge", "Ge", "Ni", "Ni", "Ge", "Ge", "Ni", "Ni", "Al", "Al", "Al", "Sb", "Sb", "Al", "Al", "Sb", "Sb", "Al", "Al", "Sb", "Sb", "Al", "Al", "Sb", "Sb", "Al", "Al", "Sb", "Sb", "Al", "Al", "Sb", "Sb", "Al", "Al", "Sb", "Sb", "Al", "Al", "Sb", "Sb", "Al", "Al", "Ni", "Ni", "Ni", "Ge", "Ge", "Ni", "Ni", "Ge", "Ge", "Ni", "Ni", "Ge", "Ge", "Ni", "Ni", "Ge", "Ge", "Ni", "Ni", "Ge", "Ge", "Ni", "Ni", "Ge", "Ge"], "cartesian_positions_angstrom": [[0.364, 5.685, -15.517], [0.356, 1.354, -15.454], [2.501, 4.686, -14.894], [0.895, 7.803, -14.6], [-1.371, 6.854, -14.018], [-1.45, 2.374, -13.838], [-0.338, 4.711, -13.445], [0.82, 2.221, -13.211], [-2.452, 4.484, -12.611], [1.775, 4.289, -12.586], [4.005, 4.449, -12.521], [1.355, 6.58, -11.816], [-1.419, 6.52, -11.482], [-2.146, 4.277, -10.047], [2.166, 4.422, -10.039], [-4.343, 4.412, -8.542], [0.007, 4.34, -8.478], [0.004, 2.173, -6.935], [-0.006, 6.572, -6.988], [-2.185, 2.185, -5.408], [2.185, 2.185, -5.408], [-2.185, 4.37, -3.863], [2.185, 4.37, -3.863], [0.0, 0.0, -2.318], [0.0, 4.37, -2.318], [0.0, 2.185, -0.772], [0.0, 6.555, -0.772], [2.185, 6.555, 0.772], [2.185, 2.185, 0.772], [-2.185, 4.37, 2.318], [2.185, 4.37, 2.318], [0.0, 0.0, 3.863], [0.0, 4.37, 3.863], [0.0, 2.185, 5.408], [0.0, 6.555, 5.408], [-2.185, 2.145, 6.958], [2.183, 2.212, 6.942], [-2.202, 4.373, 8.446], [2.194, 4.352, 8.558], [-0.067, 4.407, 10.022], [-4.311, 4.407, 10.077], [-0.091, 2.238, 11.571], [0.109, 6.561, 11.603], [2.12, 2.886, 13.042], [2.143, 5.68, 13.368], [-0.316, 5.999, 14.05], [-0.018, 1.928, 14.109], [-0.36, 8.33, 14.151], [-2.483, 4.983, 14.476], [0.07, 3.972, 14.932], [-2.236, 2.838, 15.383], [2.117, 2.787, 15.545], [3.138, 5.135, 15.966], [-0.0, 6.92, 16.244], [-3.345, 4.802, 16.784], [1.024, 4.819, 16.934], [-1.24, 3.809, 17.397], [1.297, 2.57, 17.739], [-0.899, 1.561, 18.225], [-0.911, 5.99, 18.252], [0.11, 8.184, 18.809], [1.32, 5.628, 19.153], [-2.029, 3.444, 19.674], [2.321, 3.477, 19.725], [0.104, 2.464, 20.236], [-1.695, 5.603, 20.516], [-3.931, 4.6, 21.067], [0.436, 4.626, 21.133], [1.421, 6.855, 21.692], [2.649, 4.241, 22.018]]}, "structure_relaxed_in_r2scan": {"lattice_angstrom": [[4.37, 4.37, 0.0], [-4.37, 4.37, 0.0], [3.272, 0.805, 37.956]], "species": ["Ni", "Ni", "Ge", "Ge", "Ni", "Ni", "Ge", "Ge", "Ni", "Ni", "Al", "Al", "Al", "Sb", "Sb", "Al", "Al", "Sb", "Sb", "Al", "Al", "Sb", "Sb", "Al", "Al", "Sb", "Sb", "Al", "Al", "Sb", "Sb", "Al", "Al", "Sb", "Sb", "Al", "Al", "Sb", "Sb", "Al", "Al", "Sb", "Sb", "Al", "Al", "Ni", "Ni", "Ni", "Ge", "Ge", "Ni", "Ni", "Ge", "Ge", "Ni", "Ni", "Ge", "Ge", "Ni", "Ni", "Ge", "Ge", "Ni", "Ni", "Ge", "Ge", "Ni", "Ni", "Ge", "Ge"], "cartesian_positions_angstrom": [[0.368, 5.712, -15.479], [0.353, 1.373, -15.452], [2.493, 4.695, -14.884], [0.901, 7.841, -14.59], [-1.387, 6.879, -13.996], [-1.466, 2.385, -13.811], [-0.377, 4.72, -13.433], [0.804, 2.213, -13.202], [-2.489, 4.514, -12.58], [1.721, 4.281, -12.558], [3.951, 4.453, -12.55], [1.357, 6.586, -11.781], [-1.406, 6.509, -11.445], [-2.119, 4.24, -10.032], [2.181, 4.406, -10.017], [-4.322, 4.407, -8.537], [0.024, 4.341, -8.464], [0.005, 2.169, -6.929], [0.001, 6.574, -6.975], [-2.185, 2.185, -5.408], [2.185, 2.185, -5.408], [-2.185, 4.37, -3.863], [2.185, 4.37, -3.863], [0.0, 0.0, -2.318], [0.0, 4.37, -2.318], [0.0, 2.185, -0.772], [0.0, 6.555, -0.772], [2.185, 6.555, 0.772], [2.185, 2.185, 0.772], [-2.185, 4.37, 2.318], [2.185, 4.37, 2.318], [0.0, 0.0, 3.863], [0.0, 4.37, 3.863], [0.0, 2.185, 5.408], [0.0, 6.555, 5.408], [-2.184, 2.17, 6.96], [2.185, 2.217, 6.95], [-2.199, 4.389, 8.456], [2.192, 4.375, 8.547], [-0.056, 4.437, 10.039], [-4.318, 4.444, 10.08], [-0.054, 2.272, 11.583], [0.151, 6.598, 11.588], [2.127, 2.932, 13.073], [2.133, 5.684, 13.338], [-0.36, 5.906, 13.97], [-0.03, 1.871, 14.124], [-0.289, 8.243, 14.208], [-2.476, 4.928, 14.407], [0.097, 3.921, 14.932], [-2.198, 2.811, 15.409], [2.122, 2.714, 15.57], [3.142, 5.1, 15.94], [0.017, 6.848, 16.182], [-3.346, 4.786, 16.741], [1.058, 4.794, 16.946], [-1.247, 3.779, 17.385], [1.27, 2.543, 17.734], [-0.933, 1.517, 18.223], [-0.937, 5.963, 18.205], [0.118, 8.169, 18.77], [1.275, 5.671, 19.149], [-2.038, 3.504, 19.655], [2.309, 3.52, 19.669], [0.073, 2.478, 20.213], [-1.72, 5.659, 20.503], [-3.987, 4.634, 21.055], [0.396, 4.633, 21.106], [1.414, 6.895, 21.679], [2.599, 4.274, 21.994]]}}, {"contact_face": "(001)", "contact_strains_percent": [6.6, -2.2], "area_angstrom2": 114.6, "formula": "Al55Ge48Ni59Sb48", "electron_barrier_eV": 0.95, "hole_barrier_eV": 0.62, "interface_energy_J_per_m2": 0.91, "k_mesh": [4, 2, 1], "largest_force_eV_per_angstrom": 0.073, "relaxation_settled": true, "thickest_mixed_layer_angstrom": 1.3, "contact_atoms": 107, "contact_atoms_over_3.6_angstrom_from_the_semiconductors": 54, "structure_from_the_learned_potential": {"lattice_angstrom": [[8.74, 0.0, 0.0], [0.0, 13.11, 0.0], [-0.842, -4.045, 37.821]], "species": ["Ni", "Ni", "Ni", "Ni", "Ni", "Ni", "Ge", "Ge", "Ge", "Ge", "Ge", "Ge", "Ni", "Ge", "Ge", "Ge", "Ge", "Ge", "Ni", "Ni", "Ge", "Ni", "Ni", "Ni", "Al", "Ni", "Al", "Ni", "Ni", "Ni", "Ni", "Al", "Al", "Al", "Al", "Al", "Sb", "Sb", "Sb", "Sb", "Sb", "Sb", "Al", "Al", "Al", "Al", "Al", "Al", "Sb", "Sb", "Sb", "Sb", "Sb", "Sb", "Al", "Al", "Al", "Al", "Al", "Al", "Sb", "Sb", "Sb", "Sb", "Sb", "Sb", "Al", "Al", "Al", "Al", "Al", "Al", "Sb", "Sb", "Sb", "Sb", "Sb", "Sb", "Al", "Al", "Al", "Al", "Al", "Al", "Sb", "Sb", "Sb", "Sb", "Sb", "Sb", "Al", "Al", "Al", "Al", "Al", "Al", "Sb", "Sb", "Sb", "Sb", "Sb", "Sb", "Al", "Al", "Al", "Al", "Al", "Al", "Sb", "Sb", "Sb", "Sb", "Sb", "Sb", "Al", "Al", "Al", "Al", "Al", "Al", "Sb", "Sb", "Sb", "Sb", "Sb", "Al", "Ni", "Sb", "Al", "Ni", "Al", "Al", "Ni", "Ni", "Ni", "Al", "Ni", "Al", "Ni", "Ni", "Ni", "Ni", "Ge", "Ge", "Ge", "Ge", "Ge", "Ge", "Ni", "Ni", "Ge", "Ge", "Ge", "Ge", "Ge", "Ge", "Ni", "Ni", "Ni", "Ni", "Ni", "Ni", "Ni", "Ni", "Ni", "Ni", "Ni", "Ni", "Ge", "Ge", "Ge", "Ge", "Ge", "Ge", "Ge", "Ge", "Ge", "Ge", "Ge", "Ge", "Ni", "Ni", "Ni", "Ni", "Ni", "Ni", "Ni", "Ni", "Ni", "Ni", "Ni", "Ni", "Ge", "Ge", "Ge", "Ge", "Ge", "Ge", "Ge", "Ge", "Ge", "Ge", "Ge", "Ge", "Ni", "Ni", "Ni", "Ni", "Ni", "Ni"], "cartesian_positions_angstrom": [[1.768, 3.488, -15.211], [1.501, 10.015, -15.182], [7.512, 5.686, -15.227], [4.577, 1.465, -15.217], [7.513, 12.17, -15.146], [4.444, 7.943, -15.158], [2.306, 1.085, -14.674], [5.227, 12.199, -14.622], [8.152, 3.554, -14.556], [7.876, 9.792, -14.548], [5.241, 5.553, -14.528], [2.168, 7.688, -14.442], [6.645, 7.658, -13.865], [2.529, 11.396, -13.69], [8.556, 0.312, -13.458], [2.453, 4.804, -13.391], [5.505, 2.932, -13.438], [5.183, 9.467, -13.405], [3.238, 2.594, -13.181], [0.728, 2.347, -13.187], [8.558, 6.4, -13.179], [0.482, 8.664, -13.046], [0.169, 11.208, -13.055], [2.908, 9.189, -12.688], [4.232, 7.165, -12.663], [6.508, 12.762, -12.628], [4.383, 0.688, -12.526], [4.445, 11.39, -12.434], [2.019, 0.138, -12.374], [4.56, 4.858, -12.267], [1.944, 6.61, -12.018], [7.399, 2.168, -11.914], [7.026, 10.59, -11.712], [6.536, 6.486, -11.6], [1.635, 10.888, -11.297], [1.96, 2.349, -11.205], [2.204, 8.487, -10.194], [6.541, 4.198, -10.196], [6.594, 13.09, -10.138], [2.125, 4.738, -10.077], [6.588, 8.621, -9.953], [2.174, 13.104, -9.791], [4.343, 4.383, -8.588], [8.69, 4.451, -8.53], [4.358, 8.712, -8.519], [0.047, 8.691, -8.512], [4.471, 0.005, -8.469], [8.667, 13.115, -8.412], [4.371, 2.219, -6.978], [4.387, 6.534, -6.971], [4.375, 10.903, -6.968], [-0.017, 2.246, -6.97], [-0.002, 6.565, -6.921], [-0.0, 10.885, -6.957], [6.555, 10.925, -5.408], [6.555, 2.185, -5.408], [6.555, 6.555, -5.408], [2.185, 10.925, -5.408], [2.185, 2.185, -5.408], [2.185, 6.555, -5.408], [6.555, 0.0, -3.863], [6.555, 4.37, -3.863], [6.555, 8.74, -3.863], [2.185, 0.0, -3.863], [2.185, 4.37, -3.863], [2.185, 8.74, -3.863], [0.0, 8.74, -2.318], [0.0, 13.11, -2.318], [0.0, 4.37, -2.318], [4.37, 8.74, -2.318], [4.37, 13.11, -2.318], [4.37, 4.37, -2.318], [0.0, 10.925, -0.772], [0.0, 2.185, -0.772], [0.0, 6.555, -0.772], [4.37, 10.925, -0.772], [4.37, 2.185, -0.772], [4.37, 6.555, -0.772], [2.185, 6.555, 0.772], [2.185, 10.925, 0.772], [2.185, 2.185, 0.772], [6.555, 6.555, 0.772], [6.555, 10.925, 0.772], [6.555, 2.185, 0.772], [2.185, 8.74, 2.318], [2.185, 0.0, 2.318], [2.185, 4.37, 2.318], [6.555, 8.74, 2.318], [6.555, 0.0, 2.318], [6.555, 4.37, 2.318], [4.37, 4.37, 3.863], [4.37, 8.74, 3.863], [4.37, 13.11, 3.863], [0.0, 4.37, 3.863], [0.0, 8.74, 3.863], [0.0, 13.11, 3.863], [4.37, 6.555, 5.408], [4.37, 10.925, 5.408], [4.37, 2.185, 5.408], [0.0, 6.555, 5.408], [0.0, 10.925, 5.408], [0.0, 2.185, 5.408], [6.564, 2.14, 6.958], [6.551, 6.593, 6.975], [6.563, 10.93, 6.979], [2.17, 2.12, 6.917], [2.176, 6.601, 6.931], [2.201, 10.939, 6.932], [1.971, 4.348, 8.328], [6.367, 4.354, 8.464], [2.191, 13.081, 8.505], [2.293, 8.784, 8.492], [6.729, 13.089, 8.585], [6.55, 8.776, 8.613], [4.451, 13.047, 9.934], [4.087, 4.261, 9.892], [8.546, 4.34, 9.955], [0.093, 9.041, 10.012], [4.385, 8.658, 10.246], [0.127, 12.956, 10.311], [0.693, 6.636, 11.194], [1.12, 2.274, 11.433], [4.247, 2.098, 11.454], [4.078, 6.331, 11.584], [3.877, 10.976, 11.58], [0.786, 10.831, 11.872], [0.001, 4.418, 12.32], [6.758, 11.806, 12.544], [7.707, 8.968, 12.796], [0.206, 0.196, 12.822], [6.593, 5.115, 13.087], [7.472, 2.419, 13.062], [5.422, 9.603, 13.412], [8.53, 6.816, 13.451], [2.346, 11.573, 13.47], [2.256, 7.093, 13.621], [5.254, 3.045, 13.543], [2.644, 0.843, 13.57], [4.35, 5.581, 13.969], [1.05, 9.208, 13.997], [0.974, 2.627, 13.986], [4.695, 11.985, 14.043], [5.832, 7.494, 14.363], [0.41, 11.439, 14.574], [3.313, 9.583, 14.536], [5.528, 1.013, 14.607], [0.54, 4.878, 14.614], [3.138, 3.415, 14.588], [7.225, 12.554, 15.085], [7.329, 5.998, 15.4], [8.656, 7.992, 15.63], [5.887, 3.874, 15.661], [8.636, 1.342, 15.57], [5.896, 10.374, 15.629], [2.871, 12.404, 15.746], [2.882, 5.943, 15.866], [2.222, 1.732, 16.155], [2.215, 8.308, 16.289], [8.173, 3.62, 16.306], [8.155, 10.297, 16.351], [5.12, 6.089, 16.424], [5.11, 12.615, 16.472], [3.73, 3.86, 16.93], [3.803, 10.368, 16.875], [0.78, 5.958, 16.907], [6.6, 1.591, 16.815], [0.772, 12.564, 16.869], [6.566, 8.26, 16.797], [4.258, 1.549, 17.441], [4.277, 8.05, 17.502], [1.416, 3.596, 17.533], [7.226, 12.34, 17.566], [1.457, 10.225, 17.53], [7.203, 5.806, 17.662], [4.584, 5.197, 18.645], [4.665, 11.686, 18.637], [1.698, 7.363, 18.551], [7.521, 2.907, 18.554], [1.722, 0.819, 18.513], [7.57, 9.47, 18.577], [5.188, 2.806, 19.204], [5.266, 9.334, 19.202], [2.26, 4.968, 19.198], [8.178, 0.584, 19.192], [2.342, 11.57, 19.205], [8.167, 7.128, 19.272], [3.798, 0.636, 19.679], [3.723, 7.188, 19.787], [0.843, 2.763, 19.774], [6.742, 11.488, 19.798], [0.887, 9.338, 19.785], [6.659, 4.934, 19.781], [3.137, 2.976, 20.398], [3.22, 9.599, 20.357], [0.216, 5.073, 20.432], [6.106, 0.799, 20.343], [0.302, 11.724, 20.397], [6.063, 7.344, 20.406], [5.711, 3.618, 21.46], [5.797, 10.184, 21.506], [2.746, 5.814, 21.435], [8.724, 1.412, 21.48], [2.938, 12.5, 21.442], [8.679, 8.009, 21.465], [5.04, 6.034, 22.082], [5.264, 12.574, 22.096], [2.301, 8.194, 21.977], [8.027, 3.772, 22.169], [2.257, 1.692, 22.151], [8.09, 10.406, 22.097]]}, "structure_relaxed_in_r2scan": {"lattice_angstrom": [[8.74, 0.0, 0.0], [0.0, 13.11, 0.0], [-0.831, -4.072, 37.849]], "species": ["Ni", "Ni", "Ni", "Ni", "Ni", "Ni", "Ge", "Ge", "Ge", "Ge", "Ge", "Ge", "Ni", "Ge", "Ge", "Ge", "Ge", "Ge", "Ni", "Ni", "Ge", "Ni", "Ni", "Ni", "Al", "Ni", "Al", "Ni", "Ni", "Ni", "Ni", "Al", "Al", "Al", "Al", "Al", "Sb", "Sb", "Sb", "Sb", "Sb", "Sb", "Al", "Al", "Al", "Al", "Al", "Al", "Sb", "Sb", "Sb", "Sb", "Sb", "Sb", "Al", "Al", "Al", "Al", "Al", "Al", "Sb", "Sb", "Sb", "Sb", "Sb", "Sb", "Al", "Al", "Al", "Al", "Al", "Al", "Sb", "Sb", "Sb", "Sb", "Sb", "Sb", "Al", "Al", "Al", "Al", "Al", "Al", "Sb", "Sb", "Sb", "Sb", "Sb", "Sb", "Al", "Al", "Al", "Al", "Al", "Al", "Sb", "Sb", "Sb", "Sb", "Sb", "Sb", "Al", "Al", "Al", "Al", "Al", "Al", "Sb", "Sb", "Sb", "Sb", "Sb", "Sb", "Al", "Al", "Al", "Al", "Al", "Al", "Sb", "Sb", "Sb", "Sb", "Sb", "Al", "Ni", "Sb", "Al", "Ni", "Al", "Al", "Ni", "Ni", "Ni", "Al", "Ni", "Al", "Ni", "Ni", "Ni", "Ni", "Ge", "Ge", "Ge", "Ge", "Ge", "Ge", "Ni", "Ni", "Ge", "Ge", "Ge", "Ge", "Ge", "Ge", "Ni", "Ni", "Ni", "Ni", "Ni", "Ni", "Ni", "Ni", "Ni", "Ni", "Ni", "Ni", "Ge", "Ge", "Ge", "Ge", "Ge", "Ge", "Ge", "Ge", "Ge", "Ge", "Ge", "Ge", "Ni", "Ni", "Ni", "Ni", "Ni", "Ni", "Ni", "Ni", "Ni", "Ni", "Ni", "Ni", "Ge", "Ge", "Ge", "Ge", "Ge", "Ge", "Ge", "Ge", "Ge", "Ge", "Ge", "Ge", "Ni", "Ni", "Ni", "Ni", "Ni", "Ni"], "cartesian_positions_angstrom": [[1.79, 3.482, -15.199], [1.485, 10.054, -15.204], [7.522, 5.715, -15.24], [4.57, 1.48, -15.243], [7.516, 12.178, -15.133], [4.479, 7.934, -15.182], [2.301, 1.069, -14.67], [5.229, 12.221, -14.612], [8.18, 3.621, -14.513], [7.858, 9.78, -14.538], [5.254, 5.559, -14.563], [2.195, 7.727, -14.484], [6.652, 7.655, -13.875], [2.538, 11.387, -13.694], [8.578, 0.31, -13.443], [2.507, 4.822, -13.415], [5.513, 2.914, -13.449], [5.19, 9.46, -13.431], [3.233, 2.598, -13.2], [0.736, 2.353, -13.193], [8.578, 6.391, -13.175], [0.514, 8.651, -13.094], [0.165, 11.202, -13.058], [2.894, 9.174, -12.681], [4.232, 7.166, -12.703], [6.524, 12.795, -12.61], [4.38, 0.683, -12.574], [4.462, 11.379, -12.455], [2.022, 0.122, -12.378], [4.618, 4.868, -12.32], [1.962, 6.601, -11.999], [7.382, 2.133, -11.927], [7.012, 10.603, -11.722], [6.543, 6.486, -11.614], [1.65, 10.901, -11.298], [1.991, 2.331, -11.216], [2.183, 8.49, -10.199], [6.542, 4.173, -10.207], [6.599, 13.039, -10.104], [2.099, 4.724, -10.073], [6.576, 8.624, -9.969], [2.145, 13.111, -9.776], [4.334, 4.372, -8.589], [8.674, 4.452, -8.523], [4.341, 8.714, -8.535], [0.037, 8.698, -8.516], [4.454, -0.004, -8.48], [8.657, 13.116, -8.39], [4.373, 2.206, -6.975], [4.384, 6.534, -6.972], [4.371, 10.902, -6.965], [-0.021, 2.247, -6.955], [-0.006, 6.568, -6.917], [0.0, 10.885, -6.941], [6.555, 10.925, -5.408], [6.555, 2.185, -5.408], [6.555, 6.555, -5.408], [2.185, 10.925, -5.408], [2.185, 2.185, -5.408], [2.185, 6.555, -5.408], [6.555, 0.0, -3.863], [6.555, 4.37, -3.863], [6.555, 8.74, -3.863], [2.185, 0.0, -3.863], [2.185, 4.37, -3.863], [2.185, 8.74, -3.863], [0.0, 8.74, -2.318], [0.0, 13.11, -2.318], [0.0, 4.37, -2.318], [4.37, 8.74, -2.318], [4.37, 13.11, -2.318], [4.37, 4.37, -2.318], [0.0, 10.925, -0.772], [0.0, 2.185, -0.772], [0.0, 6.555, -0.772], [4.37, 10.925, -0.772], [4.37, 2.185, -0.772], [4.37, 6.555, -0.772], [2.185, 6.555, 0.772], [2.185, 10.925, 0.772], [2.185, 2.185, 0.772], [6.555, 6.555, 0.772], [6.555, 10.925, 0.772], [6.555, 2.185, 0.772], [2.185, 8.74, 2.318], [2.185, 0.0, 2.318], [2.185, 4.37, 2.318], [6.555, 8.74, 2.318], [6.555, 0.0, 2.318], [6.555, 4.37, 2.318], [4.37, 4.37, 3.863], [4.37, 8.74, 3.863], [4.37, 13.11, 3.863], [0.0, 4.37, 3.863], [0.0, 8.74, 3.863], [0.0, 13.11, 3.863], [4.37, 6.555, 5.408], [4.37, 10.925, 5.408], [4.37, 2.185, 5.408], [0.0, 6.555, 5.408], [0.0, 10.925, 5.408], [0.0, 2.185, 5.408], [6.564, 2.14, 6.966], [6.552, 6.596, 6.984], [6.564, 10.94, 6.984], [2.177, 2.117, 6.91], [2.181, 6.605, 6.931], [2.204, 10.943, 6.932], [2.001, 4.343, 8.316], [6.398, 4.354, 8.467], [2.196, 13.086, 8.509], [2.307, 8.79, 8.489], [6.754, 13.094, 8.591], [6.557, 8.783, 8.608], [4.467, 13.029, 9.936], [4.11, 4.26, 9.888], [8.597, 4.343, 9.938], [0.108, 9.062, 10.002], [4.402, 8.678, 10.271], [0.156, 12.926, 10.334], [0.629, 6.633, 11.17], [1.07, 2.267, 11.472], [4.282, 2.101, 11.433], [4.032, 6.343, 11.578], [3.879, 10.995, 11.612], [0.774, 10.794, 11.906], [-0.033, 4.424, 12.316], [6.799, 11.804, 12.522], [7.692, 8.969, 12.829], [0.225, 0.22, 12.857], [6.589, 5.09, 13.136], [7.462, 2.399, 13.103], [5.404, 9.574, 13.424], [8.545, 6.811, 13.456], [2.335, 11.606, 13.472], [2.245, 7.138, 13.614], [5.226, 3.038, 13.556], [2.684, 0.871, 13.583], [4.323, 5.596, 13.933], [1.053, 9.222, 14.028], [0.983, 2.661, 14.025], [4.712, 11.942, 13.983], [5.798, 7.472, 14.356], [0.412, 11.47, 14.588], [3.318, 9.647, 14.572], [5.483, 1.004, 14.604], [0.557, 4.903, 14.628], [3.14, 3.457, 14.602], [7.202, 12.576, 15.012], [7.346, 6.022, 15.414], [8.664, 7.995, 15.64], [5.852, 3.875, 15.661], [8.634, 1.354, 15.57], [5.893, 10.396, 15.609], [2.879, 12.396, 15.761], [2.858, 5.936, 15.847], [2.236, 1.707, 16.164], [2.225, 8.315, 16.304], [8.126, 3.658, 16.297], [8.147, 10.309, 16.33], [5.106, 6.101, 16.397], [5.123, 12.6, 16.458], [3.721, 3.856, 16.937], [3.81, 10.356, 16.901], [0.762, 5.967, 16.954], [6.637, 1.558, 16.829], [0.756, 12.578, 16.87], [6.563, 8.282, 16.798], [4.268, 1.529, 17.446], [4.266, 8.025, 17.525], [1.38, 3.565, 17.548], [7.214, 12.294, 17.57], [1.44, 10.229, 17.546], [7.181, 5.802, 17.667], [4.565, 5.226, 18.626], [4.663, 11.719, 18.637], [1.69, 7.393, 18.557], [7.52, 2.917, 18.541], [1.704, 0.844, 18.508], [7.572, 9.503, 18.562], [5.166, 2.791, 19.208], [5.249, 9.33, 19.196], [2.231, 4.967, 19.188], [8.158, 0.568, 19.179], [2.317, 11.571, 19.222], [8.142, 7.128, 19.286], [3.756, 0.647, 19.7], [3.703, 7.188, 19.812], [0.819, 2.75, 19.811], [6.727, 11.474, 19.842], [0.87, 9.338, 19.805], [6.628, 4.933, 19.781], [3.131, 3.01, 20.403], [3.221, 9.623, 20.372], [0.203, 5.085, 20.448], [6.103, 0.81, 20.368], [0.29, 11.752, 20.431], [6.056, 7.378, 20.424], [5.729, 3.575, 21.462], [5.804, 10.133, 21.522], [2.744, 5.776, 21.443], [8.729, 1.356, 21.479], [2.958, 12.465, 21.446], [8.679, 8.011, 21.478], [5.05, 6.051, 22.088], [5.316, 12.535, 22.127], [2.308, 8.177, 21.978], [8.053, 3.759, 22.178], [2.269, 1.676, 22.133], [8.094, 10.409, 22.136]]}}], "notes_on_the_results": {"notes": ["the chemical potentials given are in the middle of the range that the two crystals allow; the search could add or remove atoms at those, as if from a reservoir, and the interface energy includes what that gained; had the two crystals been their only source, with pure elements left over, the same cells would give about 1.2 J/m², or less if those elements reacted in turn"]}, "run_times": ["structure search with the learned potential PET-MAD, 4 runs (70 to 235 atoms): 369 to 1,521 s each on 16 vCPUs (AMD EPYC, Intel Xeon).", "r²SCAN relaxation in our DFT code (70 atoms): 44 s on 16 vCPUs (AMD EPYC).", "r²SCAN single point in our DFT code (70 atoms): 371 s on 16 vCPUs (Intel Xeon).", "r²SCAN relaxation in our DFT code (210 atoms): 173 s on 60 vCPUs (Intel Xeon).", "r²SCAN single point in our DFT code (210 atoms): 170 s on 60 vCPUs (AMD EPYC)."]}